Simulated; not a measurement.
{"formula": "Zr3BP", "space_group": "Cmcm", "property": "plasma frequency and Fermi velocity", "method": {"name": "r²SCAN", "program": "The DFT code and BoltzTraP2 26.3.1", "known_error": "In our tests on 28 metals, its plasma frequencies missed the measured ones by 13% in the median and were mostly too high, most of all in the magnets Fe and FeSn, at 1.7 and 2.6 times the measured."}, "notes": ["BoltzTraP2 interpolated the bands from 201 irreducible k-points. The sums over the Fermi surface are at 300 K, without spin–orbit coupling. The plasma frequency is Drude's, unscreened. All electrons are taken to have one mean free path λ, which isn't calculated. Correlations that make electrons heavier are left out."], "values": {"plasma_frequency_eV": 3.2, "rms_fermi_velocity_1e5_m_per_s": 3.25, "resistivity_times_mean_free_path_1e-16_ohm_m2": 16.9, "lowest_plasma_frequency_eV": 2.58, "highest_plasma_frequency_eV": 4.14, "resistivity_times_mean_free_path_along_best_axis_1e-16_ohm_m2": 10.8, "resistivity_times_mean_free_path_along_worst_axis_1e-16_ohm_m2": 24.5}, "structure": {"cell": {"a": 3.576, "b": 10.935, "c": 8.941}, "sites": [["Zr", "4c", 0, 0.0661, 0.25], ["Zr", "8f", 0, 0.3624, 0.0562], ["B", "4a", 0, 0, 0], ["P", "4c", 0, 0.7502, 0.25]], "relaxed_in": "r²SCAN", "starting_structure": "a calculated one from the Open Quantum Materials Database"}, "ground_state": {"method": "r²SCAN", "program": "dft", "energy_above_hull_meV_per_atom": 68, "magnetic_order": "none"}, "notes_on_the_results": {"notes": ["The plasma frequency is 4.14 eV along a, 2.62 along b and 2.58 along c, with a root mean square of 3.20. On their own k-mesh, these sums have 0.65 states per eV and atom at the Fermi level.", "The resistivity times λ is 10.8 × 10⁻¹⁶ Ω m² along a, 23.0 along b and 24.5 along c, with a harmonic mean of 16.9."]}, "run_times": {"this_property": ["r²SCAN single point with band energies, 3 runs (10 atoms, 288 k-points): from 10 s (bands at 320 k-points) to 11 s (bands at 201 k-points) on 16 vCPUs, summing to 32 s.", "BoltzTraP2, band interpolation and Boltzmann transport, 2 runs (10 atoms, 5 bands): 3 s (88 irreducible k-points) and 3 s (201 irreducible k-points) on 4 vCPUs (AMD EPYC).", "Together these used 8.9 vCPU-minutes."]}}